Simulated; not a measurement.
{"film": "amorphous In–Ga–Zn oxide (In:Ga:Zn = 2:1:1)", "defect": "an oxygen vacancy", "method": "Plane-wave PAW DFT in VASP 6.6.1, with the potentials In_d, Ga_d_GW, Zn, O and H, at 450 eV, in a periodic amorphous cell of about 72 metal atoms, made self-consistent at the one k-point (¼, ¼, ¼). Each run begins with a rough one in PBEsol, which in a charged cell gives a BRMIX warning, as it starts from neutral atoms. Every run is a single point at a structure that r²SCAN relaxed in our DFT code, in a cell that a learned potential had quenched. A defect's structure is a minimum from a search about one site. It needn't be the lowest there, nor its charge the stable one. The cell has one defect for about 100 O, and a uniform background cancels any charge. Its O are matched to the perfect film's by the least movement, which also names any vacant site, and a distance from the defect is from the nearest of that site and its H. r²SCAN and LAK are meta-GGAs, and HSE06 is a screened hybrid. A quadrupole coupling, as NMR sees it, is C_Q = eQV_zz/h, where V_zz is the largest principal value in size of the electric field gradient at the nucleus, with the atoms at rest and no spin. η is that tensor's asymmetry, from 0 to 1, and near 1 the sign of C_Q means little. Q is 2.85783 for ²H, −25.58 for ¹⁷O, 772 for ¹¹⁵In, 107 for ⁷¹Ga and 122 for ⁶⁷Zn, in mb (Pyykkö, Mol. Phys. 116, 1328, 2018), the last good to 8%. The cores are frozen, so their polarisation is left out. The atoms described are any H, any hydroxyl's O, the nearest metal to any H on metal and, where electrons are trapped, the nearby metal or pair of metals whose spheres gain most s electrons in r²SCAN. Beside an H, those must also match the metals that hold the electrons in our DFT code. If that leaves no O or no metal, the most changed one is added, which is that within 4 Å whose 1s level the defect moves most, up or down. In, Ga and Zn count as bonded to O within 2.65, 2.35 and 2.5 Å, and to H within 2.45, 2.2 and 2.25, and H to O within 1.3.", "film's_making": "The film is modelled by 8 cubic, periodic and stoichiometric cells of 171 atoms, with no surface and no hydrogen of their own. A learned potential cooled each from a melt, at 10 K/ps from 1,900 to 700 K, at no pressure. r²SCAN relaxed the cells to zero pressure, though a cube keeps a shear stress of about 1 GPa, and aged them: it put a vacancy (neutral, and +2) or a proton at each O, or a hydride beside each metal atom, relaxed, undid that and relaxed again, and kept any form that was over 0.04 eV lower with no O–O or metal–metal bond. A wider search can still find lower ones. A sputtered or ALD film isn't made so, and its structure may differ.", "known_errors": "Against PySCF's r²SCAN with all electrons in 11 small molecules, the gradients at In, Ga and Zn were on average 10 to 12% too small with the usual potentials, and 2 to 4% with semicore ones, which free the next s and p shells. With either they were about 4% too small at O, and 3% too large at H. In four cells of amorphous InGaZnO₄, semicore potentials raised In's by 10%, Ga's by 9% and Zn's by 4%. No value here is corrected for that. In five defects' cells with the usual potentials, a cutoff of 600 eV or four k-points moved an element's in r²SCAN by under 1% on average. No larger cell was tried, and no second code has repeated a film.", "lab_check": "Against seven measured couplings of Zn, Ga and O in crystalline oxides and hydroxides, r²SCAN's median miss was 20%, which misses our bar of 15%, LAK's 20% and HSE06's 18%. r²SCAN's were 20 to 26% too small at three Ga, 43% at the one Zn, and up to 17% too large at three O. With semicore potentials, which we tried afterwards, its median miss was 18%. We found none at In or H, or in a film.", "series": "Quadrupole couplings: oxygen vacancies in amorphous In–Ga–Zn oxide (In:Ga:Zn = 2:1:1)", "cell": {"name": "cell 2, site 155", "atoms_with_no_defect": "In36 Ga18 Zn18 O99", "side_Å": 13.01, "film's_density_g/cm³": 6.1}, "charge": "0", "metals_about_the_vacant_site_in_the_perfect_film": "In2GaZn", "atoms_within_4_Å_of_the_defect_or_described_below,_by_their_numbers_in_this_cell,_xyz_in_Å": "the vacant site: 0.00 0.00 0.00; Ga 46: 0.77 0.02 -1.47; In 15: -1.73 0.88 -0.54; In 34: 0.08 0.60 2.12; Zn 62: -0.78 -2.06 0.28; O 120: 0.48 -1.93 -1.30; O 130: -2.51 -1.01 0.21; O 125: -1.26 2.10 1.25; O 103: 2.44 0.76 -1.04; O 143: 1.96 -0.41 2.02; O 147: -1.67 -0.41 -2.28; O 78: -0.53 -1.56 2.40; Zn 70: 2.82 0.94 0.81; O 151: 1.56 2.31 1.65; O 127: 0.53 0.57 -3.26; O 76: -0.08 3.15 -1.47; In 8: 0.29 3.65 0.60; Ga 36: -0.64 -2.76 -2.66; O 123: 3.19 -2.24 -0.19; O 157: -2.74 2.16 -1.83", "about_this_form": ["In r²SCAN this form's highest filled level lies over the conduction edge or within 0.3 eV of it, so in a larger cell the band may take its electrons."], "nuclei": [{"nucleus": "¹⁷O of atom 78", "is": "the most changed O within 4 Å", "neighbours_(and_how_many_O_each_metal_has)": "Ga at 1.84 Å (4 O), Zn at 2.19 Å (4 O), In at 2.26 Å (5 O), In at 2.35 Å (5 O)", "from_the_defect_Å": 2.91, "in_the_perfect_film": "Ga at 1.82 Å (4 O), In at 2.23 Å (6 O), In at 2.24 Å (5 O), Zn at 2.44 Å (5 O)", "moved_from_there_Å": 0.17, "in_the_perfect_film_in_r²SCAN": {"C_Q_MHz": 4.81, "η": 0.36}, "C_Q_MHz": {"r²SCAN": 3.84, "LAK": 3.59, "HSE06": 4.04}, "η": {"r²SCAN": 0.77, "LAK": 0.82, "HSE06": 0.7}}, {"nucleus": "⁷¹Ga of atom 46", "is": "a metal with a share of the trapped electrons", "neighbours": "O at 1.88, 1.89 and 1.99 Å; nearest metal In at 2.80 Å", "from_the_defect_Å": 1.66, "in_the_perfect_film": "O at 1.86, 1.87, 1.91 and 1.91 Å; nearest metal Zn at 3.02 Å", "moved_from_there_Å": 0.38, "s_electrons_gained_in_r²SCAN": 0.1, "in_the_perfect_film_in_r²SCAN": {"C_Q_MHz": 21.1, "η": 0.31}, "C_Q_MHz": {"r²SCAN": 14.9, "LAK": 14.5, "HSE06": 15.3}, "η": {"r²SCAN": 0.28, "LAK": 0.35, "HSE06": 0.3}}, {"nucleus": "¹¹⁵In of atom 15", "is": "a metal with a share of the trapped electrons", "neighbours": "O at 2.09, 2.17, 2.18, 2.21 and 2.42 Å; nearest metal Ga at 2.80 Å", "from_the_defect_Å": 2.01, "in_the_perfect_film": "O at 2.07, 2.13, 2.16, 2.17, 2.21 and 2.33 Å; nearest metal Ga at 3.00 Å", "moved_from_there_Å": 0.18, "s_electrons_gained_in_r²SCAN": 0.06, "in_the_perfect_film_in_r²SCAN": {"C_Q_MHz": 200, "η": 0.63}, "C_Q_MHz": {"r²SCAN": 133, "LAK": 131, "HSE06": 136}, "η": {"r²SCAN": 0.6, "LAK": 0.7, "HSE06": 0.66}}], "other_atoms_within_4_Å": {"columns": "the atom (and its neighbours), its distance from the defect in Å, C_Q in MHz in the perfect film in r²SCAN, the same here in r²SCAN, LAK and HSE06, and η here in r²SCAN", "rows": ["In 34 (5 O, was 6 O) 2.20 133 -139 -136 -146 0.62", "Zn 62 (4 O, was 5 O) 2.22 26.4 19.0 19.5 19.6 0.88", "O 120 (Ga2Zn2) 2.38 -2.50 2.39 2.34 2.39 0.73", "O 130 (In2Zn2) 2.72 -1.04 -1.70 -1.59 -1.58 0.56", "O 125 (In3Ga) 2.75 -1.65 -2.09 -2.00 -2.17 0.47", "O 103 (InGaZn) 2.76 4.68 5.13 4.80 5.37 0.71", "O 143 (In2GaZn) 2.84 -1.94 -2.87 -2.72 -2.98 0.39", "O 147 (In2Ga) 2.86 3.57 3.30 3.07 3.38 0.35", "Zn 70 (4 O) 3.08 24.3 23.0 23.5 23.4 0.76", "O 151 (In3Zn) 3.24 2.07 1.79 1.57 1.93 0.87", "O 127 (Ga3) 3.35 4.89 4.36 4.12 4.58 0.73", "O 76 (In3) 3.48 4.04 3.96 3.65 4.28 0.78", "In 8 (6 O) 3.71 -246 -267 -265 -282 0.61", "Ga 36 (4 O) 3.89 -22.7 -19.9 -19.9 -20.5 0.78", "O 123 (In2Zn) 3.90 5.14 5.38 5.04 5.60 0.65", "O 157 (In3Zn) 3.94 -1.50 -1.56 -1.43 -1.67 0.71"]}, "run_times": ["r²SCAN ground state, with core levels and field gradients, in VASP, 2 runs (170 to 171 atoms): 487 to 568 s each on 16 vCPUs (AMD EPYC).", "LAK ground state, with core levels and field gradients, in VASP (170 atoms): 708 s on 16 vCPUs (AMD EPYC).", "HSE06 ground state, with core levels and field gradients, in VASP (170 atoms): 2,725 s on 16 vCPUs (Intel Xeon)."]}